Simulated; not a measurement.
{"formula": "AgP3S6", "space_group": "P2/c", "property": "large polarons", "method": {"name": "r²SCAN+rVV10, by Fröhlich's model and Feynman's solution of it, from the band masses, the Born charges and the vibrations at Γ, with the response to a field in r²SCAN", "program": "dft", "known_error": "In our tests on six simple semiconductors and halides, the electrons' coupling lay within 20% of the value that follows from measurements in five (listed by Devreese, arXiv:cond-mat/0004497) and was half of it in CuCl (whose measured phonon we took from memory), and holes, edges of d or f bands and compounds of Pb, Bi or Po weren't tested."}, "notes": ["The remaining notes are on the crystal's structure and ground state.", "r²SCAN+rVV10 puts Cu's and Ag's filled d levels too high, so such a compound's gap is typically 0.6 to 1.1 eV too narrow, and can close."], "caution": "Some of these results are doubtful; see the notes after them.", "values": {"electron_frohlich_coupling": null, "electron_polaron_binding_meV": null, "electron_polaron_mass_m_e": null, "hole_frohlich_coupling": null, "hole_polaron_binding_meV": null, "hole_polaron_mass_m_e": null, "mean_longitudinal_polar_phonon_meV": null}, "structure": {"cell": {"a": 6.692, "b": 11.42, "c": 5.857, "beta": 104.94}, "sites": [["Ag", "2e", 0, 0.0472, 0.25], ["P", "2e", 0, 0.3805, 0.25], ["P", "4g", 0.1715, 0.2434, 0.7979], ["S", "4g", 0.2248, 0.2543, 0.4593], ["S", "4g", 0.2437, 0.3915, -0.0103], ["S", "4g", 0.2934, 0.0968, 0.9528]], "relaxed_in": "r²SCAN+rVV10", "starting_structure": "a calculated one from the Open Quantum Materials Database"}, "ground_state": {"method": "r²SCAN+rVV10", "program": "dft", "energy_above_hull_meV_per_atom": 44, "magnetic_order": "none"}, "notes_on_the_results": {"notes": ["A vibration at Γ is imaginary, at 88i cm⁻¹, so the crystal would distort. That vibration's kinetic energy is 53% S and 46% P. The model can't be solved with that vibration. ε∞, which doesn't depend on the vibrations, is 6.94."]}, "run_times": {"this_property": ["r²SCAN+rVV10 finite-difference Γ-point phonons with their ground state (20 atoms, 40 k-points): 1.8 min on 16 vCPUs (AMD EPYC).", "r²SCAN DFPT permittivity and Born charges with their ground state (20 atoms, 40 k-points, further k-points of its own for the field's response): 16 s on 16 vCPUs (AMD EPYC).", "r²SCAN+rVV10 single point with band energies, 5 runs (20 atoms, 24 k-points): from 10 s (bands at 15 k-points) to 21 s (bands at 37 k-points) on 16 vCPUs (Intel Xeon), summing to 84 s.", "r²SCAN+rVV10 single point with band energies, 3 runs (20 atoms, 24 k-points): from 11 s (bands at 1 k-point) to 13 s (bands at 6 k-points) on 4 vCPUs (Intel Xeon), summing to 35 s.", "Together these used 58 vCPU-minutes."]}}